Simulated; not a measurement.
{"formula": "C13H9MnNO5", "space_group": "Imma", "property": "Bader charges", "method": {"name": "r²SCAN+rVV10, with Bader's analysis of the density", "program": "our DFT code", "known_error": "In our tests on over 100 crystals, our DFT code's and VASP's mean charges of an element differed by 0.01 e in the median, and by about 0.3 e at most, in perchlorates, where our DFT code's match a calculation with all the electrons."}, "notes": ["Sites are numbered by element in the order of the structure's list, and are given only where an element's atoms differ by 0.05 e or more.", "A Bader charge is not an oxidation state: in a salt it's usually smaller, and in an alloy it also counts how the atoms share the space.", "Our own script averages the atoms' charges, and gives any maximum of the density on a bond between two like atoms of a non-metal or metalloid to those atoms.", "The remaining notes are on the crystal's structure and ground state.", "Without a U, the gap in r²SCAN+rVV10 of a compound with moments on an open d shell can be several times too narrow.", "r²SCAN+rVV10 can choose the wrong magnetic order, or give one to a crystal that really has none."], "values": {"mean_charges_e": {"N": -0.74, "H": 0.09, "Mn": 1.63, "C": 0.32, "O": -1.18}, "charges_of_unlike_sites_e": {"H1": 0.14, "H2": 0.13, "H3": 0.09, "H4": 0.06, "C1": 0.0, "C2": -0.04, "C3": 1.73, "C4": 0.45, "C5": 0.02, "C6": -0.03, "O1": -0.76, "O2": -1.29}, "mean_basin_volumes_Å3": {"N": 9.6, "H": 6.4, "Mn": 9.5, "C": 10.5, "O": 15.1}}, "structure": {"cell": {"a": 7.184, "b": 19.56, "c": 9.202}, "sites": [["N", "4e", 0, 0.25, 0.5176], ["H", "4e", 0, 0.25, 0.9331], ["H", "8h", 0, 0.1455, 0.5191], ["H", "8h", 0, 0.14, 0.7937], ["H", "16j", 0.2033, 0.0605, 0.455], ["Mn", "4c", 0.25, 0.25, 0.25], ["C", "4e", 0, 0.25, 0.8157], ["C", "8h", 0, 0.0678, 0.0483], ["C", "8h", 0, 0.1413, 0.0957], ["C", "8h", 0, 0.1897, 0.5889], ["C", "8h", 0, 0.1889, 0.7385], ["C", "16j", 0.1677, 0.0335, 0.0242], ["O", "4e", 0, 0.25, 0.3736], ["O", "16j", 0.156, 0.1699, 0.1118]], "relaxed_in": "r²SCAN+rVV10", "starting_structure": "a measured one from the Crystallography Open Database"}, "ground_state": {"method": "r²SCAN+rVV10", "program": "our DFT code", "energy_above_hull_meV_per_atom": 252, "magnetic_order": "antiferromagnetic"}, "notes_on_the_results": {"notes": ["The basins leave out 11% of the cell, where the density is under 0.001 electrons per bohr³."]}, "run_times": {"this_property": ["Our DFT code, r²SCAN+rVV10 single point with Bader charges (58 atoms, 64 k-points, spin-polarised): 1.7 min on 16 vCPUs (AMD EPYC)."]}}